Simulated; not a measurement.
{"formula": "InMoO4F", "space_group": "C2/m", "property": "infrared spectrum", "method": {"name": "r²SCAN, from the harmonic vibrations at Γ and the Born charges", "program": "dft", "known_error": "In our tests of r²SCAN on 200 measured infrared and Raman lines of 41 crystals, half of the frequencies were within 1.6% and nine in ten within 7%, soft ones worst, but no intensity was compared with a measurement."}, "notes": ["By symmetry, the optical modes are 13Ag + 8Bg, seen in Raman spectra alone; and 7Au + 11Bu, seen in infrared spectra alone.", "Only a few kinds of bond are examined in naming a mode's motion, so it may also stretch others.", "The lines are at their harmonic, transverse frequencies. Stability away from Γ wasn't calculated. Intensities are areas, averaged over directions and for a mole of the formula as it's written. A relative one has the largest as 100, and is null where symmetry forbids the line. Brackets give the direction of the field that is absorbed. Only the main shares of the kinetic energy are given.", "The remaining notes are on the crystal's structure and ground state.", "In a wide-gap oxide of Ti, V, Nb, Ta, Mo or W, the gap in r²SCAN is typically 0 to 15% below the measured edge of absorption, by our tests."], "caution": "Some of these results are doubtful; see the notes after them.", "structure": {"cell": {"a": 9.12, "b": 7.111, "c": 8.346, "beta": 118.08}, "sites": [["In", "4i", 0.1782, 0, 0.1925], ["Mo", "4i", 0.3617, 0, 0.7035], ["O", "4i", 0.2234, 0, 0.468], ["O", "4i", 0.4331, 0, 0.2636], ["O", "8j", 0.1721, 0.2986, 0.1957], ["F", "4i", 0.0833, 0, 0.9089]], "relaxed_in": "r²SCAN", "starting_structure": "a calculated one from the Alexandria database"}, "values": {"infrared_active_lines": 18, "strongest_line_cm-1": 876, "its_intensity_km_per_mol": 1411, "total_intensity_km_per_mol": 4581, "highest_polar_longitudinal_frequency_cm-1": 1008, "lines": [{"frequency_cm-1": 11, "symmetry": "Bg", "relative_intensity": null, "raman_active": true, "kinetic_energy": "O 60%, In 25%"}, {"frequency_cm-1": 49, "symmetry": "Bg", "relative_intensity": null, "raman_active": true, "kinetic_energy": "O 69%, Mo 19%", "motion": "turns MoO₄ groups"}, {"frequency_cm-1": 58, "symmetry": "Ag", "relative_intensity": null, "raman_active": true, "kinetic_energy": "O 37%, In 34%, Mo 26%"}, {"frequency_cm-1": 68, "symmetry": "Au (∥ b)", "relative_intensity": 0, "raman_active": false, "kinetic_energy": "O 81%", "motion": "turns MoO₄ groups"}, {"frequency_cm-1": 95, "symmetry": "Bg", "relative_intensity": null, "raman_active": true, "kinetic_energy": "O 47%, In 32%"}, {"frequency_cm-1": 96, "symmetry": "Ag", "relative_intensity": null, "raman_active": true, "kinetic_energy": "O 53%, Mo 40%", "motion": "shifts MoO₄ groups"}, {"frequency_cm-1": 122, "symmetry": "Bu (⊥ b)", "relative_intensity": 1, "raman_active": false, "kinetic_energy": "O 74%, In 15%", "motion": "turns MoO₄ groups"}, {"frequency_cm-1": 140, "symmetry": "Ag", "relative_intensity": null, "raman_active": true, "kinetic_energy": "In 47%, Mo 27%, O 22%"}, {"frequency_cm-1": 153, "symmetry": "Bg", "relative_intensity": null, "raman_active": true, "kinetic_energy": "F 77%"}, {"frequency_cm-1": 163, "symmetry": "Au (∥ b)", "relative_intensity": 9, "raman_active": false, "kinetic_energy": "O 55%, In 29%"}, {"frequency_cm-1": 171, "symmetry": "Bu (⊥ b)", "relative_intensity": 7, "raman_active": false, "kinetic_energy": "In 42%, O 37%, Mo 18%"}, {"frequency_cm-1": 182, "symmetry": "Ag", "relative_intensity": null, "raman_active": true, "kinetic_energy": "O 54%, In 26%, Mo 17%"}, {"frequency_cm-1": 184, "symmetry": "Au (∥ b)", "relative_intensity": 3, "raman_active": false, "kinetic_energy": "F 66%, O 31%"}, {"frequency_cm-1": 190, "symmetry": "Bu (⊥ b)", "relative_intensity": 3, "raman_active": false, "kinetic_energy": "In 32%, O 31%, Mo 26%"}, {"frequency_cm-1": 227, "symmetry": "Ag", "relative_intensity": null, "raman_active": true, "kinetic_energy": "In 62%, O 15%"}, {"frequency_cm-1": 284, "symmetry": "Bu (⊥ b)", "relative_intensity": 3, "raman_active": false, "kinetic_energy": "O 88%", "motion": "bends MoO₄ groups"}, {"frequency_cm-1": 286, "symmetry": "Au (∥ b)", "relative_intensity": 4, "raman_active": false, "kinetic_energy": "O 83%", "motion": "bends MoO₄ groups"}, {"frequency_cm-1": 299, "symmetry": "Bg", "relative_intensity": null, "raman_active": true, "kinetic_energy": "O 39%, Mo 34%, In 27%"}, {"frequency_cm-1": 310, "symmetry": "Bg", "relative_intensity": null, "raman_active": true, "kinetic_energy": "O 97%", "motion": "bends MoO₄ groups"}, {"frequency_cm-1": 313, "symmetry": "Ag", "relative_intensity": null, "raman_active": true, "kinetic_energy": "O 87%", "motion": "bends MoO₄ groups"}, {"frequency_cm-1": 314, "symmetry": "Au (∥ b)", "relative_intensity": 7, "raman_active": false, "kinetic_energy": "O 54%, In 25%, Mo 20%"}, {"frequency_cm-1": 323, "symmetry": "Au (∥ b)", "relative_intensity": 3, "raman_active": false, "kinetic_energy": "O 94%", "motion": "bends MoO₄ groups"}, {"frequency_cm-1": 335, "symmetry": "Ag", "relative_intensity": null, "raman_active": true, "kinetic_energy": "O 51%, F 42%"}, {"frequency_cm-1": 342, "symmetry": "Bg", "relative_intensity": null, "raman_active": true, "kinetic_energy": "O 92%", "motion": "bends MoO₄ groups"}, {"frequency_cm-1": 345, "symmetry": "Bu (⊥ b)", "relative_intensity": 4, "raman_active": false, "kinetic_energy": "O 67%, Mo 16%", "motion": "bends MoO₄ groups"}, {"frequency_cm-1": 351, "symmetry": "Bu (⊥ b)", "relative_intensity": 4, "raman_active": false, "kinetic_energy": "F 49%, O 32%"}, {"frequency_cm-1": 357, "symmetry": "Ag", "relative_intensity": null, "raman_active": true, "kinetic_energy": "O 73%", "motion": "bends MoO₄ groups"}, {"frequency_cm-1": 378, "symmetry": "Ag", "relative_intensity": null, "raman_active": true, "kinetic_energy": "F 43%, O 42%", "motion": "stretches In–F"}, {"frequency_cm-1": 380, "symmetry": "Bu (⊥ b)", "relative_intensity": 5, "raman_active": false, "kinetic_energy": "O 48%, F 34%"}, {"frequency_cm-1": 419, "symmetry": "Bu (⊥ b)", "relative_intensity": 23, "raman_active": false, "kinetic_energy": "F 72%, O 15%", "motion": "stretches In–F"}, {"frequency_cm-1": 436, "symmetry": "Ag", "relative_intensity": null, "raman_active": true, "kinetic_energy": "F 83%", "motion": "stretches In–F"}, {"frequency_cm-1": 839, "symmetry": "Ag", "relative_intensity": null, "raman_active": true, "kinetic_energy": "O 79%, Mo 21%", "motion": "stretches Mo–O antisymmetrically"}, {"frequency_cm-1": 841, "symmetry": "Bu (⊥ b)", "relative_intensity": 90, "raman_active": false, "kinetic_energy": "O 81%, Mo 19%", "motion": "stretches Mo–O antisymmetrically"}, {"frequency_cm-1": 853, "symmetry": "Ag", "relative_intensity": null, "raman_active": true, "kinetic_energy": "O 82%, Mo 18%", "motion": "stretches Mo–O antisymmetrically"}, {"frequency_cm-1": 871, "symmetry": "Bg", "relative_intensity": null, "raman_active": true, "kinetic_energy": "O 81%, Mo 19%", "motion": "stretches Mo–O antisymmetrically"}, {"frequency_cm-1": 876, "symmetry": "Au (∥ b)", "relative_intensity": 100, "raman_active": false, "kinetic_energy": "O 81%, Mo 19%", "motion": "stretches Mo–O antisymmetrically"}, {"frequency_cm-1": 921, "symmetry": "Bu (⊥ b)", "relative_intensity": 54, "raman_active": false, "kinetic_energy": "O 85%", "motion": "stretches Mo–O antisymmetrically"}, {"frequency_cm-1": 985, "symmetry": "Bu (⊥ b)", "relative_intensity": 7, "raman_active": false, "kinetic_energy": "O 99%", "motion": "stretches Mo–O symmetrically"}, {"frequency_cm-1": 993, "symmetry": "Ag", "relative_intensity": null, "raman_active": true, "kinetic_energy": "O 100%", "motion": "stretches Mo–O symmetrically"}]}, "ground_state": {"method": "r²SCAN", "program": "dft", "energy_above_hull_meV_per_atom": 11, "magnetic_order": "none"}, "notes_on_the_results": {"notes": ["The second strongest line, at 841 cm⁻¹, is 90% as strong as the strongest, so a small error could make them change places.", "The Born charges, as means over directions and each element's atoms, are 4.01 for In, 3.91 for Mo, −1.67 for O and −1.24 for F. A line's dipole needn't follow from the mean Born charges, since their principal values run from −3.84 to −0.60 for O and from −1.81 to −0.92 for F.", "The lowest vibration at Γ, at 11 cm⁻¹, is too near zero to tell whether the crystal would distort."]}, "run_times": {"this_property": ["r²SCAN DFPT Γ-point phonons, permittivity and Born charges with their ground state (14 atoms, 45 k-points, further k-points of its own for the field's response): 29 s on 16 vCPUs (Intel Xeon)."]}}